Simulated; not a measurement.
{"formula": "ZnCr2Se4", "space_group": "Fd-3m", "property": "electric field gradients and quadrupole couplings", "method": {"name": "r²SCAN", "program": "dft", "known_error": "In our tests on 74 crystals, none a known magnet or with a U, 83 quadrupole couplings lay typically 10% from the measured ones, but small ones can be far off, and in four salts with nearly degenerate d orbitals Fe's Mössbauer splittings were mostly 1.6 to 3 times too large."}, "notes": ["The gradients are for atoms at rest. Vzz is the tensor's principal value of largest size. A coupling is the size of eQVzz/h, for the isotope's tabulated quadrupole moment Q (Stone, IAEA, INDC(NDS)-0833, 2021).", "The gradients are those of the magnetic state, whose order, uneven filling of the orbitals or slight distortion can give a site a gradient or an asymmetry that the structure's symmetry forbids. Where it makes a site's atoms differ, the largest is given. An NQR line leaves out the hyperfine field of that order, which would split it.", "The remaining notes are on the crystal's structure and ground state.", "r²SCAN can choose the wrong magnetic order, or give one to a crystal that really has none."], "caution": "The crystal's structure or ground state is in some doubt; see the notes after the results.", "values": {"sites": {"Zn": {"Vzz_1e21_V_per_m2": 0.0}, "Cr": {"Vzz_1e21_V_per_m2": -0.89, "asymmetry": 0.0, "Vzz_axis": "along ⟨111⟩", "isotope": "53Cr", "quadrupole_coupling_size_MHz": 3.23, "highest_NQR_line_MHz": 1.62}, "Se": {"Vzz_1e21_V_per_m2": 7.26, "asymmetry": 0.0}}}, "structure": {"origin_choice": 2, "cell": {"a": 10.536}, "sites": [["Zn", "8a", 0.125, 0.125, 0.125], ["Cr", "16d", 0.5, 0.5, 0.5], ["Se", "32e", 0.2594, 0.2594, 0.2594]], "relaxed_in": "r²SCAN", "starting_structure": "a calculated one from the Materials Project"}, "ground_state": {"method": "r²SCAN", "program": "dft", "energy_above_hull_meV_per_atom": 0, "magnetic_order": "ferromagnetic"}, "notes_on_the_results": {"notes": ["Among the atoms of Cr, Vzz lies along 4 different directions.", "By Löwdin's projections, Cr's d orbitals hold 4.71 electrons, and dxy + dx²−y² − (dxz + dyz)/2 − dz² is −0.02, with z along the axis of Vzz. These counts move charge from anions to cations, so they compare only between sites with like neighbours, and to about 0.03 electron. A positive imbalance makes Vzz more positive, but uneven p orbitals, which aren't counted, often outweigh it.", "The remaining notes are on the crystal's structure and ground state.", "The gap depends on the magnetic order: on the k-points of the final runs in r²SCAN, an order with opposed spins at +9.0 meV per Cr has a gap about 0.4 eV wider than the given order's.", "Without a U, the gap in r²SCAN of a compound with moments on an open d shell can be several times too narrow."]}, "run_times": {"this_property": ["r²SCAN single point with electric field gradients (14 atoms, 128 k-points, spin-polarised): 40 s on 4 vCPUs (AMD EPYC).", "r²SCAN single point (14 atoms, 128 k-points, spin-polarised): 59 s on 4 vCPUs (Intel Xeon).", "Together these used 6.6 vCPU-minutes."]}}